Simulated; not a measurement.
{"formula": "Ba2Pt3Ge5", "space_group": "Ibam", "property": "plasma frequency and Fermi velocity", "method": {"name": "r²SCAN", "program": "The DFT code and BoltzTraP2 26.3.1", "known_error": "In our tests on 28 metals, its plasma frequencies missed the measured ones by 13% in the median and were mostly too high, most of all in the magnets Fe and FeSn, at 1.7 and 2.6 times the measured."}, "notes": ["BoltzTraP2 interpolated the bands from 1718 irreducible k-points. The sums over the Fermi surface are at 300 K, without spin–orbit coupling. The plasma frequency is Drude's, unscreened. All electrons are taken to have one mean free path λ, which isn't calculated. Correlations that make electrons heavier are left out."], "structure": {"cell": {"a": 10.412, "b": 12.726, "c": 6.393}, "sites": [["Ba", "8j", 0.2424, 0.3713, 0], ["Pt", "4a", 0, 0, 0.25], ["Pt", "8j", 0.113, 0.629, 0], ["Ge", "4b", 0.5, 0, 0.25], ["Ge", "8g", 0, 0.2466, 0.25], ["Ge", "8j", 0.1364, 0.1129, 0]], "relaxed_in": "r²SCAN", "starting_structure": "a calculated one from the Alexandria database"}, "values": {"plasma_frequency_eV": 3.26, "rms_fermi_velocity_1e5_m_per_s": 4.91, "resistivity_times_mean_free_path_1e-16_ohm_m2": 24.5, "lowest_plasma_frequency_eV": 2.62, "highest_plasma_frequency_eV": 3.62, "resistivity_times_mean_free_path_along_best_axis_1e-16_ohm_m2": 19.7, "resistivity_times_mean_free_path_along_worst_axis_1e-16_ohm_m2": 36.6}, "ground_state": {"method": "r²SCAN", "program": "dft", "energy_above_hull_meV_per_atom": 34, "magnetic_order": "none"}, "notes_on_the_results": {"notes": ["The plasma frequency is 3.62 eV along c, 3.46 along b and 2.62 along a, with a root mean square of 3.26. On their own k-mesh, these sums have 0.36 states per eV and atom at the Fermi level.", "The resistivity times λ is 19.7 × 10⁻¹⁶ Ω m² along c, 22.5 along b and 36.6 along a, with a harmonic mean of 24.5."]}, "run_times": {"this_property": ["r²SCAN single point with band energies, 10 runs (20 atoms, 96 k-points): from 20 s (bands at 98 k-points) to 1.7 min (bands at 859 k-points) on 16 vCPUs, summing to 11 min.", "BoltzTraP2, band interpolation and Boltzmann transport, 5 runs (20 atoms, 7 bands): from 2 s (38 irreducible k-points) to 19 s (1,718 irreducible k-points) on 4 vCPUs (AMD EPYC), summing to 33 s.", "Together these used 2.9 vCPU-hours."]}}